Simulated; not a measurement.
{"material": "amorphous SiO₂/largely crystalline HfO₂ with an oxide layer of 75% Sr and 25% Ti", "family": "dipole layers between amorphous silica and largely crystalline hafnia", "design": {"dopant": "Ti", "codopant": "Sr", "share": 75}, "added_cations_1e14_per_cm2": {"Sr": 5.44, "Ti": 1.81}, "method": "Learned potentials made this structure. NEP89 quenched the two films, and PET-MAD relaxed them, and then, with every mass set to 25 u, melted the middle of the stack at 5000 K, held it at 3200 K for 4.5 ps, cooled it to 1400 K in 9 ps and then to 100 K, and relaxed it. r²SCAN at 500 eV (PAW, Γ point, dipole correction) then relaxed it for up to 12 steps, towards 0.12 eV/Å. Atoms tagged 0 stayed where the potentials put them, and those tagged 2 moved as one body. The undoped stacks' and crystalline oxides' values were calculated beforehand in the DFT code, with the same PAW files. A threshold shift is the vacuum step of a blank, which is the same stack with a layer of HfO₂, less this stack's.", "check_against_measurements": "This method missed its check: for six elements, differences between mean shifts were 0.32 V off, where 0.25 was allowed and predicting no change gives 0.44. That supports a large change's direction, and not its size. The other quantities are unchecked. Measured with Sr alone, in other stacks: the most negative of five caps of unknown dose (Kirsch et al., Applied Physics Letters, 2008), whose shifts were 0.25 to 0.6 V in size (Sivasubramani et al., VLSI Symposium 2007). Measured with Ti alone, in other stacks: about +0.25 V for 1 nm of its oxide (Maeng et al., Applied Physics Letters 96, 082905, 2010).", "limits": "There is no silicon channel, gate metal or fixed charge, and the layer was put at the interface by hand. The potentials have no explicit long-range electrostatics. PET-MAD's energies favour large dipoles more than r²SCAN's do, so it probably exaggerates differences between layers. The slab's free faces can set its gap. The melt's height is fixed by an assumed volume for each oxide, which the added thickness mostly repeats.", "note": "This is one small glass. Its step scatters from glass to glass by 0.6 to 1.2 V, depending on the layer, so only the mean of many is a prediction. A state's shares are as the DFT code divides it among the atoms, and another division would give other shares.", "zero_of_the_shifts": "The blank only adds HfO₂ to HfO₂, which should shift nothing, yet its vacuum step lies 0.26 ± 0.05 V from that of the stack with no layer, for an unknown cause. So the zero of these shifts is unsure by about that much, and those from the blank were mostly more negative than the measured ones.", "threshold_shift_of_all_cells_V": {"mean": -0.927, "standard_error": 0.08, "cells": 128, "mean_from_the_stack_with_no_layer": -0.662}, "r2SCAN": {"vacuum_step_hafnia_less_silica_eV": -1.644, "slab_gap_eV": 3.044, "highest_filled_state_shares": {"O": 0.93, "Si": 0.05, "Hf": 0.0, "Sr": 0.02, "Ti": 0.0}, "lowest_empty_state_shares": {"O": 0.21, "Si": 0.0, "Hf": 0.03, "Sr": 0.01, "Ti": 0.75}, "threshold_shift_V": -0.251, "largest_force_left_eV_per_angstrom": 0.716, "dopants": {"Sr": {"effective_coordination_number": 6.03, "oxygen_bond_angstrom": 2.543, "share_of_its_oxygens_on_Si": 0.63, "share_of_its_oxygens_on_Hf": 0.37}, "Ti": {"effective_coordination_number": 4.83, "oxygen_bond_angstrom": 1.922, "share_of_its_oxygens_on_Si": 0.36, "share_of_its_oxygens_on_Hf": 0.64}}, "Si_O_Si_bridges": 43, "oxygens_on_one_Si": 10, "O_O_bonds": 0}, "structure_from_the_learned_potentials": {"cell_angstrom": [10.5, 10.5, 29.0], "elements": "O O O O Si Si O Si Si Si Si O O Si O O O O Si O O O Si O O O Si Si O Si Si Si Si O O O O Si O O O Si O Si O O O O Si O O O O O O Si Si O Si O O O O O Si O O O O Si O O Hf O O O O O O O O O O O O O O Hf O Hf O Hf O O Hf O O O O O Hf Hf O Hf O O O O O Hf O Hf Hf Hf O Hf O Hf O Hf O O O O O O Hf Hf Hf O Hf O O O Hf Hf Hf O O O O Hf Hf O O O Sr Ti O Sr Ti O O O O Sr Sr O Sr Sr O O", "tags": "111001101011111101001001001001000101011101111011100000110100111010100101112111121122211222112212121121212222222112221212121211122212112121121112111111111111111111", "positions_angstrom": [[4.437, 7.16, 14.333], [1.184, 6.198, 10.692], [3.14, 0.167, 14.346], [1.158, 9.436, 7.269], [10.282, 9.322, 8.075], [9.054, 6.076, 13.431], [0.414, 10.194, 15.995], [3.871, 9.848, 6.583], [0.989, 2.381, 12.06], [7.702, 5.45, 6.534], [3.984, 0.13, 9.487], [8.116, 7.401, 13.13], [10.329, 9.539, 9.66], [1.109, 7.118, 12.014], [7.23, 8.242, 10.767], [1.253, 3.471, 10.845], [6.388, 6.367, 6.335], [5.335, 9.749, 9.959], [8.786, 3.986, 8.927], [4.925, 8.612, 6.413], [10.223, 4.646, 9.15], [4.45, 1.598, 8.904], [5.206, 7.167, 7.096], [4.631, 2.354, 14.126], [5.641, 7.363, 8.661], [8.546, 9.056, 5.495], [7.648, 8.744, 12.276], [4.771, 2.083, 7.391], [7.656, 3.997, 5.8], [1.15, 4.778, 9.873], [1.164, 9.407, 5.657], [3.706, 4.853, 7.991], [9.131, 0.048, 5.898], [4.745, 7.32, 10.928], [3.899, 6.18, 7.055], [8.113, 3.491, 10.281], [9.299, 10.493, 7.527], [7.425, 4.213, 11.549], [6.138, 4.531, 14.437], [7.056, 2.042, 14.613], [9.624, 7.906, 7.614], [10.405, 9.896, 11.227], [4.085, 5.212, 12.229], [4.885, 5.661, 10.873], [4.578, 4.961, 9.421], [0.422, 7.996, 5.249], [3.023, 0.11, 10.713], [6.462, 5.411, 11.086], [5.799, 8.211, 10.013], [3.931, 3.467, 7.159], [6.352, 2.299, 7.259], [4.395, 0.877, 6.348], [0.125, 0.099, 5.191], [2.744, 9.601, 5.398], [6.532, 3.048, 12.227], [3.112, 1.812, 14.113], [9.46, 7.758, 5.979], [0.848, 8.71, 11.825], [7.792, 2.586, 6.605], [8.871, 6.288, 5.758], [8.573, 4.87, 12.462], [0.036, 2.828, 13.258], [0.075, 6.45, 13.041], [8.246, 1.367, 5.616], [6.097, 3.067, 13.785], [8.867, 2.793, 7.816], [2.483, 2.172, 12.691], [2.251, 5.004, 8.69], [7.91, 5.144, 8.14], [3.462, 6.044, 13.53], [3.472, 9.816, 8.171], [0.386, 0.904, 11.547], [3.499, 2.184, 18.388], [2.529, 4.046, 18.158], [1.498, 9.394, 23.806], [0.173, 7.384, 17.776], [0.22, 5.966, 19.959], [8.987, 5.743, 14.992], [8.025, 5.896, 20.189], [6.741, 5.895, 23.809], [5.578, 6.068, 19.646], [2.509, 2.39, 20.156], [1.813, 7.643, 21.989], [9.556, 9.398, 23.756], [9.553, 5.903, 23.763], [9.694, 0.469, 18.403], [10.492, 2.41, 19.748], [5.594, 0.646, 23.377], [4.343, 4.153, 21.796], [8.185, 5.899, 22.287], [7.828, 9.471, 20.197], [6.889, 7.727, 19.703], [4.343, 0.646, 21.791], [7.069, 4.148, 21.993], [9.353, 5.942, 18.508], [7.068, 0.647, 21.993], [2.725, 9.015, 16.479], [4.299, 5.906, 23.754], [7.827, 4.318, 18.223], [5.178, 8.506, 16.591], [5.597, 4.147, 23.381], [6.644, 0.58, 19.604], [7.067, 7.647, 21.995], [6.659, 4.275, 19.847], [1.816, 0.646, 21.989], [9.595, 0.647, 21.803], [9.555, 2.397, 23.758], [6.742, 9.397, 23.809], [1.814, 4.15, 21.983], [2.931, 9.395, 22.273], [4.3, 9.398, 23.746], [0.79, 0.508, 19.823], [3.847, 9.602, 18.29], [0.351, 0.645, 23.384], [9.594, 4.15, 21.804], [5.593, 7.646, 23.381], [4.078, 0.766, 16.928], [0.351, 4.146, 23.384], [0.174, 9.124, 19.661], [0.348, 7.644, 23.387], [2.676, 9.378, 20.023], [1.497, 5.892, 23.807], [7.187, 1.344, 17.878], [1.498, 2.399, 23.8], [4.713, 5.879, 16.787], [2.207, 2.144, 15.446], [9.081, 2.42, 18.123], [2.934, 5.897, 22.276], [8.183, 9.397, 22.285], [4.3, 2.398, 23.745], [1.156, 4.089, 19.727], [6.742, 2.397, 23.805], [9.424, 2.486, 16.281], [4.703, 0.914, 19.326], [8.185, 2.397, 22.283], [1.447, 7.602, 19.539], [2.932, 2.398, 22.271], [7.532, 2.413, 20.193], [5.607, 9.117, 19.097], [9.596, 7.644, 21.803], [10.388, 4.278, 18.055], [3.951, 5.516, 18.593], [9.629, 9.238, 17.329], [4.343, 7.646, 21.793], [6.482, 9.416, 13.142], [2.631, 5.288, 14.632], [3.895, 9.286, 12.438], [2.144, 0.225, 16.066], [5.074, 3.63, 18.686], [6.88, 6.967, 15.341], [3.877, 7.438, 16.148], [1.991, 0.674, 18.147], [8.971, 9.73, 12.052], [8.255, 9.404, 16.013], [2.649, 5.79, 20.166], [6.386, 3.469, 16.523], [0.572, 4.164, 15.329], [2.546, 7.183, 12.737], [6.066, 0.008, 15.435], [9.276, 1.033, 14.354], [8.025, 7.514, 18.082], [3.137, 7.424, 18.237]]}, "structure_after_r2SCAN": {"cell_angstrom": [10.5, 10.5, 29.0], "elements": "O O O O Si Si O Si Si Si Si O O Si O O O O Si O O O Si O O O Si Si O Si Si Si Si O O O O Si O O O Si O Si O O O O Si O O O O O O Si Si O Si O O O O O Si O O O O Si O O Hf O O O O O O O O O O O O O O Hf O Hf O Hf O O Hf O O O O O Hf Hf O Hf O O O O O Hf O Hf Hf Hf O Hf O Hf O Hf O O O O O O Hf Hf Hf O Hf O O O Hf Hf Hf O O O O Hf Hf O O O Sr Ti O Sr Ti O O O O Sr Sr O Sr Sr O O", "tags": "111001101011111101001001001001000101011101111011100000110100111010100101112111121122211222112212121121212222222112221212121211122212112121121112111111111111111111", "positions_angstrom": [[4.732, 7.124, 14.068], [1.222, 6.136, 10.702], [2.76, -0.075, 14.055], [1.158, 9.436, 7.269], [10.282, 9.322, 8.075], [9.128, 5.882, 13.38], [0.553, 9.966, 15.889], [3.871, 9.848, 6.583], [1.064, 2.339, 12.001], [7.702, 5.45, 6.534], [4.013, 0.113, 9.49], [8.36, 7.277, 12.974], [10.392, 9.521, 9.655], [1.147, 7.011, 12.048], [7.282, 8.193, 10.739], [1.255, 3.401, 10.767], [6.388, 6.367, 6.335], [5.383, 9.73, 9.946], [8.786, 3.986, 8.927], [4.925, 8.612, 6.413], [10.219, 4.657, 9.149], [4.45, 1.598, 8.904], [5.206, 7.167, 7.096], [4.78, 1.479, 13.718], [5.641, 7.363, 8.661], [8.546, 9.056, 5.495], [7.783, 8.639, 12.233], [4.771, 2.083, 7.391], [7.656, 3.997, 5.8], [1.154, 4.748, 9.852], [1.164, 9.407, 5.657], [3.706, 4.853, 7.991], [9.131, 0.048, 5.898], [4.816, 7.275, 10.935], [3.899, 6.18, 7.055], [8.153, 3.455, 10.269], [9.299, 10.493, 7.527], [7.367, 4.042, 11.541], [5.64, 4.012, 14.204], [7.248, 1.894, 14.333], [9.624, 7.906, 7.614], [10.464, 9.829, 11.222], [4.001, 5.158, 12.146], [4.898, 5.613, 10.85], [4.603, 4.945, 9.393], [0.422, 7.996, 5.249], [3.093, 0.042, 10.747], [6.448, 5.297, 11.142], [5.84, 8.191, 10.003], [3.931, 3.467, 7.159], [6.352, 2.299, 7.259], [4.395, 0.877, 6.348], [0.125, 0.099, 5.191], [2.744, 9.601, 5.398], [6.474, 2.782, 12.003], [3.15, 1.518, 13.924], [9.46, 7.758, 5.979], [0.74, 8.558, 11.862], [7.792, 2.586, 6.605], [8.871, 6.288, 5.758], [8.473, 4.638, 12.569], [0.15, 2.786, 13.228], [0.195, 6.151, 13.06], [8.246, 1.367, 5.616], [5.995, 2.598, 13.553], [8.867, 2.793, 7.816], [2.574, 2.205, 12.601], [2.251, 5.004, 8.69], [7.91, 5.144, 8.14], [3.617, 6.088, 13.446], [3.472, 9.816, 8.171], [0.47, 0.826, 11.574], [3.876, 1.959, 18.006], [2.894, 3.818, 17.823], [1.909, 9.114, 23.518], [0.492, 7.13, 17.544], [0.619, 5.693, 19.719], [8.949, 5.603, 14.956], [8.384, 5.641, 19.935], [7.152, 5.616, 23.521], [5.932, 5.777, 19.394], [2.942, 2.174, 19.851], [2.224, 7.364, 21.701], [9.967, 9.119, 23.468], [9.963, 5.623, 23.476], [10.029, 0.242, 18.251], [10.874, 2.18, 19.523], [6.004, 0.366, 23.089], [4.754, 3.874, 21.508], [8.596, 5.62, 21.999], [8.192, 9.18, 19.911], [7.206, 7.443, 19.465], [4.754, 0.366, 21.503], [7.479, 3.868, 21.705], [9.723, 5.68, 18.297], [7.478, 0.368, 21.705], [2.869, 8.766, 16.303], [4.71, 5.626, 23.466], [8.229, 4.05, 18.04], [5.313, 8.426, 16.335], [6.008, 3.868, 23.093], [6.944, 0.274, 19.383], [7.478, 7.368, 21.707], [6.988, 3.988, 19.564], [2.227, 0.366, 21.701], [10.006, 0.368, 21.515], [9.966, 2.118, 23.47], [7.153, 9.118, 23.521], [2.224, 3.87, 21.695], [3.342, 9.116, 21.985], [4.711, 9.119, 23.458], [1.15, 0.269, 19.591], [4.186, 9.37, 17.994], [0.761, 0.366, 23.096], [10.005, 3.87, 21.516], [6.003, 7.367, 23.093], [4.305, 0.482, 16.602], [0.762, 3.867, 23.096], [0.533, 8.867, 19.384], [0.759, 7.365, 23.099], [3.039, 9.074, 19.757], [1.908, 5.613, 23.519], [7.546, 0.99, 17.684], [1.908, 2.12, 23.512], [5.182, 5.814, 16.547], [2.526, 2.021, 15.35], [9.378, 2.149, 17.966], [3.344, 5.618, 21.988], [8.594, 9.118, 21.997], [4.711, 2.119, 23.457], [1.578, 3.828, 19.44], [7.152, 2.118, 23.517], [9.587, 2.354, 16.085], [5.025, 0.634, 18.97], [8.596, 2.118, 21.995], [1.819, 7.336, 19.272], [3.343, 2.119, 21.983], [7.895, 2.128, 19.921], [5.942, 8.832, 18.842], [10.006, 7.365, 21.515], [10.766, 4.029, 17.803], [4.35, 5.238, 18.271], [9.886, 8.974, 17.257], [4.753, 7.366, 21.505], [6.68, 9.231, 13.218], [2.895, 5.628, 14.808], [4.163, 9.272, 12.459], [2.277, -0.065, 15.914], [5.454, 3.377, 18.349], [7.143, 7.291, 15.254], [4.055, 7.16, 15.924], [2.294, 0.468, 17.919], [9.006, 9.728, 12.001], [8.498, 9.237, 15.934], [3.077, 5.504, 19.882], [7.406, 3.788, 15.82], [0.935, 3.986, 15.274], [2.594, 7.178, 12.732], [6.426, 0.012, 15.512], [9.501, 0.844, 14.206], [8.348, 7.236, 17.839], [3.427, 7.098, 17.93]]}, "run_times": ["melt and quench of 2 cells with the learned potential PET-MAD, 64 runs (162 atoms): 2,042 to 5,028 s each on 4 vCPUs (AMD EPYC, Intel Xeon).", "r²SCAN relaxation, 128 runs (162 atoms): 118 to 1,230 s each on 16 vCPUs (AMD EPYC, Intel Xeon).", "HSE06 single point, 4 runs (162 atoms): 370 to 527 s each on 16 vCPUs (AMD EPYC)."]}